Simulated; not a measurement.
{"formula": "MgAg4Sb", "space_group": "C2/m", "property": "plasma frequency and Fermi velocity", "method": {"name": "r²SCAN", "program": "The DFT code and BoltzTraP2 26.3.1", "known_error": "In our tests on 28 metals, its plasma frequencies missed the measured ones by 13% in the median and were mostly too high, most of all in the magnets Fe and FeSn, at 1.7 and 2.6 times the measured."}, "notes": ["BoltzTraP2 interpolated the bands from 1327 irreducible k-points. The sums over the Fermi surface are at 300 K, without spin–orbit coupling. The plasma frequency is Drude's, unscreened. All electrons are taken to have one mean free path λ, which isn't calculated. Correlations that make electrons heavier are left out."], "values": {"plasma_frequency_eV": 5.08, "rms_fermi_velocity_1e5_m_per_s": 8.82, "resistivity_times_mean_free_path_1e-16_ohm_m2": 17.8, "lowest_plasma_frequency_eV": 4.15, "highest_plasma_frequency_eV": 5.71, "resistivity_times_mean_free_path_along_best_axis_1e-16_ohm_m2": 14.3, "resistivity_times_mean_free_path_along_worst_axis_1e-16_ohm_m2": 24.3}, "structure": {"cell": {"a": 5.207, "b": 9.094, "c": 5.068, "beta": 107.92}, "sites": [["Mg", "2a", 0, 0, 0], ["Ag", "4g", 0, 0.3228, 0], ["Ag", "4h", 0, 0.1655, 0.5], ["Sb", "2d", 0, 0.5, 0.5]], "relaxed_in": "r²SCAN", "starting_structure": "a calculated one from the Alexandria database"}, "ground_state": {"method": "r²SCAN", "program": "dft", "energy_above_hull_meV_per_atom": 123, "magnetic_order": "none"}, "notes_on_the_results": {"notes": ["The plasma frequency is 5.71 eV at 16° from [10−1], 5.26 at 14° from [101] and 4.15 along b, with a root mean square of 5.08. On their own k-mesh, these sums have 0.24 states per eV and atom at the Fermi level.", "The resistivity times λ is 14.3 × 10⁻¹⁶ Ω m² at 19° from c, 17.6 at 19° from the normal to the bc plane and 24.3 along b, with a harmonic mean of 17.8."]}, "run_times": {"this_property": ["r²SCAN single point with band energies (6 atoms, 432 k-points, bands at 183 k-points): 16 s on 4 vCPUs (AMD EPYC).", "r²SCAN single point with band energies, 4 runs (6 atoms, 432 k-points): from 8 s (bands at 595 k-points) to 17 s (bands at 1,327 k-points) on 16 vCPUs, summing to 51 s.", "BoltzTraP2, band interpolation and Boltzmann transport, 3 runs (6 atoms, 3 bands): from 9 s (183 irreducible k-points) to 12 s (1,327 irreducible k-points) on 4 vCPUs (Intel Xeon), summing to 30 s.", "Together these used 17 vCPU-minutes."]}}